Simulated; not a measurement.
{"formula": "Au2(SeO3)2(SeO4)", "space_group": "Cmc2_1", "property": "a calculation that gave no result", "of": {"calculation": "the study of a defect", "settings": {"put": "Yb", "on": "Au", "light": true}}, "method": {"name": "the study of a defect, for the crystal as relaxed in r²SCAN+rVV10", "program": "VASP 6.6.1"}, "notes": ["The remaining notes are on the crystal's structure and ground state.", "In our tests on compounds of Rh, Ir, Pd, Pt or Au with oxygen or a halogen, the gap in r²SCAN+rVV10 was typically 30 to 50% narrower than HSE06's, which may itself be too wide."], "structure": {"cell": {"a": 16.738, "b": 6.293, "c": 8.269}, "sites": [["Au", "8b", 0.1597, 0.0324, 0], ["Se", "4a", 0, 0.1351, 0.6558], ["Se", "8b", 0.1605, 0.4587, 0.3785], ["O", "4a", 0, 0.2349, 0.476], ["O", "4a", 0, 0.2897, 0.8111], ["O", "8b", 0.0793, 0.0362, 0.1783], ["O", "8b", 0.1533, 0.3461, 0.0219], ["O", "8b", 0.1698, 0.2776, 0.535], ["O", "8b", 0.2402, 0.0287, 0.8212]], "relaxed_in": "r²SCAN+rVV10", "starting_structure": "a measured one from the Crystallography Open Database"}, "ground_state": {"method": "r²SCAN+rVV10", "program": "our DFT code", "energy_above_hull_meV_per_atom": 8, "magnetic_order": "none"}, "notes_on_the_results": {"notes": ["Its levels aren't settled, since at a charge of +1 and −1 a run didn't finish or didn't settle."]}, "run_times": {"this_calculation": ["Our DFT code, r²SCAN single point (30 atoms, 24 k-points): 29 s on 4 vCPUs (AMD EPYC).", "Our DFT code, r²SCAN single point (30 atoms, 96 k-points): 18 s on 16 vCPUs (AMD EPYC).", "Our DFT code, r²SCAN single point with band energies (30 atoms, 24 k-points, bands at 49 k-points): 26 s on 16 vCPUs (AMD EPYC).", "Our DFT code, r²SCAN single point with band energies, 2 runs (30 atoms): 30 s (24 k-points, bands at 8 k-points) and 31 s (48 k-points, bands at 4 k-points) on 4 vCPUs.", "Our DFT code, HSE06 single point (30 atoms, 48 k-points): 2.3 min on 32 vCPUs (AMD EPYC).", "Our DFT code, r²SCAN DFPT Γ-point phonons, permittivity and Born charges with their ground state (30 atoms, 48 k-points, further k-points of its own for the field's response): 12 s on one H100 GPU."]}}